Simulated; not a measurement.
{"material": "amorphous SiO₂/largely crystalline HfO₂ with an oxide layer of Ca, at 3.6×10¹⁴ cations/cm²", "family": "thinner and thicker dipole layers between amorphous silica and largely crystalline hafnia", "design": {"dopant": "Ca", "codopant": null, "share": 50, "cations": 4}, "added_cations_1e14_per_cm2": {"Ca": 3.63}, "method": "Learned potentials made this structure. NEP89 quenched the two films, and PET-MAD relaxed them, and then, with every mass set to 25 u, melted the middle of the stack at 5000 K, held it at 3200 K for 4.5 ps, cooled it to 1400 K in 9 ps and then to 100 K, and relaxed it. r²SCAN at 500 eV (PAW, Γ point, dipole correction) then relaxed it for up to 12 steps, towards 0.12 eV/Å. Atoms tagged 0 stayed where the potentials put them, and those tagged 2 moved as one body. The undoped stacks' and crystalline oxides' values were calculated beforehand in the DFT code, with the same PAW files. A threshold shift is the vacuum step of a blank, which is the same stack with a layer of HfO₂, less this stack's. The blank's layer has as many cations as this one. What HSE06 adds to the blank is taken from a blank with eight. No cell was tested for whether bonds still join the silica to the hafnia.", "check_against_measurements": "At this dose the method failed its check. With La, Al and Y, mean shifts from the blank were 0.165 V off, where predicting no shift gives 0.166, though the three came out in the measured order. From the stack with no layer, which wasn't the check's zero, they were 0.05 V off. The measured values were interpolated or scaled from other doses, and the other elements and quantities are unchecked at this one. No measured shift was compared for Ca.", "limits": "There is no silicon channel, gate metal or fixed charge, and the layer was put at the interface by hand. The potentials have no explicit long-range electrostatics. PET-MAD's energies favour large dipoles more than r²SCAN's do, so it probably exaggerates differences between layers. The slab's free faces can set its gap. The melt's height is fixed by an assumed volume for each oxide, which the added thickness mostly repeats.", "note": "This is one small glass. Its step scatters from glass to glass by 0.6 to 1.2 V, depending on the layer, so only the mean of many is a prediction. A state's shares are as the DFT code divides it among the atoms, and another division would give other shares.", "zero_of_the_shifts": "The blank only adds HfO₂ to HfO₂, which should shift nothing, yet its vacuum step lies 0.21 ± 0.05 V from that of the stack with no layer, for an unknown cause. So the zero of these shifts is unsure by about that much, and those from the blank were mostly more negative than the measured ones.", "threshold_shift_of_all_cells_V": {"mean": -0.455, "standard_error": 0.08, "cells": 128, "mean_from_the_stack_with_no_layer": -0.241}, "r2SCAN": {"vacuum_step_hafnia_less_silica_eV": -0.784, "slab_gap_eV": 4.101, "highest_filled_state_shares": {"Si": 0.03, "O": 0.94, "Hf": 0.01, "Ca": 0.02}, "lowest_empty_state_shares": {"Si": 0.0, "O": 0.45, "Hf": 0.51, "Ca": 0.03}, "threshold_shift_V": -0.872, "largest_force_left_eV_per_angstrom": 0.083, "dopants": {"Ca": {"effective_coordination_number": 4.8, "oxygen_bond_angstrom": 2.328, "share_of_its_oxygens_on_Si": 0.42, "share_of_its_oxygens_on_Hf": 0.74}}, "Si_O_Si_bridges": 42, "oxygens_on_one_Si": 12, "O_O_bonds": 0}, "structure_from_the_learned_potentials": {"cell_angstrom": [10.5, 10.5, 28.0], "elements": "Si O O Si O O Si O O O O O O O O O O O Si Si O Si O O O O Si Si O O Si O O Si Si O Si O Si Si O O O O Si Si O O O O O O O Si Si O O O Si Si Si O O Si O O O Si O O O Si O O O O Hf O O O O Hf O O O O Hf O O O O O O Hf O Hf O O Hf O O O O Hf Hf Hf Hf Hf O Hf Hf Hf Hf O Hf Hf Hf O Hf O O O O Hf O Hf O O O O O O O O O O Hf O O Hf O Hf O O Ca O O Ca Ca Ca O O", "tags": "00100110100011011001000010011011101100100111100001101101110010010111010111121121111211222212122221221222112121112122112211122111221212221122211211111111", "positions_angstrom": [[9.808, 4.388, 6.224], [6.827, 3.411, 8.017], [0.258, 5.796, 9.987], [0.954, 9.727, 6.671], [6.502, 7.398, 5.675], [5.025, 6.89, 10.014], [3.051, 4.52, 9.42], [2.878, 5.903, 8.58], [8.467, 7.633, 10.017], [0.759, 0.532, 5.685], [5.803, 4.938, 6.227], [9.678, 7.114, 7.679], [5.569, 6.108, 12.45], [2.601, 1.929, 12.073], [9.866, 4.404, 7.838], [2.976, 8.315, 9.415], [4.77, 10.304, 16.895], [4.779, 7.23, 7.512], [6.358, 0.833, 6.659], [8.143, 10.479, 11.062], [8.28, 4.0, 5.829], [10.03, 7.358, 6.116], [0.396, 3.266, 5.731], [7.738, 0.859, 7.558], [9.774, 3.421, 10.398], [0.888, 8.255, 5.99], [6.811, 3.658, 6.421], [9.582, 8.127, 11.078], [2.465, 9.785, 11.532], [4.859, 0.7, 7.375], [0.035, 4.308, 9.31], [2.023, 7.068, 11.625], [6.242, 4.55, 10.337], [3.263, 0.778, 7.809], [5.83, 3.394, 9.275], [3.681, 4.903, 10.927], [3.914, 7.117, 8.855], [10.159, 9.804, 7.693], [6.067, 0.989, 11.253], [6.037, 6.415, 6.87], [4.265, 3.652, 8.836], [2.608, 8.986, 15.538], [7.608, 1.277, 11.939], [1.633, 3.753, 9.408], [5.22, 5.617, 10.969], [0.844, 1.93, 6.536], [7.196, 6.24, 8.029], [6.655, 10.052, 5.678], [10.175, 5.834, 5.549], [0.869, 1.135, 10.55], [5.885, 1.983, 10.013], [2.39, 1.992, 7.099], [0.442, 8.601, 10.317], [2.406, 0.817, 10.847], [7.415, 8.677, 6.072], [6.606, 10.044, 10.669], [1.076, 4.719, 12.324], [3.262, 0.864, 9.457], [9.21, 0.554, 8.205], [8.287, 7.394, 8.447], [2.884, 7.564, 16.227], [6.299, 2.237, 5.814], [8.869, 8.301, 5.428], [2.011, 8.447, 10.703], [10.222, 1.77, 7.736], [9.974, 6.974, 12.147], [6.321, 10.034, 18.981], [6.23, 5.106, 13.686], [7.6, 8.695, 7.714], [8.978, 0.377, 9.77], [2.43, 9.941, 7.339], [0.674, 6.05, 11.545], [9.738, 2.382, 18.19], [7.97, 9.787, 16.925], [7.664, 4.529, 13.449], [6.239, 8.972, 22.561], [5.989, 5.866, 17.029], [4.5, 4.487, 16.96], [2.741, 8.975, 22.563], [5.069, 3.939, 13.477], [0.726, 0.258, 16.23], [4.226, 2.133, 13.826], [2.713, 6.21, 15.324], [4.485, 6.569, 20.558], [8.37, 1.577, 15.943], [6.286, 4.777, 18.96], [4.484, 2.571, 22.135], [9.737, 6.533, 22.52], [0.987, 9.294, 20.75], [2.737, 3.72, 22.572], [9.816, 4.778, 19.032], [6.235, 1.278, 22.506], [7.726, 4.848, 16.854], [2.738, 10.409, 21.029], [0.98, 1.324, 20.55], [6.239, 10.41, 21.033], [4.483, 1.319, 20.549], [8.97, 9.381, 11.915], [9.739, 10.413, 21.036], [9.739, 8.977, 22.567], [10.281, 1.815, 13.257], [4.488, 9.292, 20.744], [7.988, 1.322, 20.553], [4.489, 7.825, 22.139], [0.969, 3.312, 18.672], [7.968, 3.736, 18.376], [0.985, 2.571, 22.14], [0.572, 2.707, 11.785], [6.232, 3.72, 22.562], [9.581, 0.62, 17.199], [8.088, 8.655, 18.617], [0.618, 6.341, 18.386], [7.99, 7.826, 22.14], [6.611, 2.244, 17.956], [6.236, 5.16, 21.038], [2.736, 5.161, 21.045], [6.555, 0.837, 16.582], [2.445, 2.382, 17.556], [0.988, 7.828, 22.144], [9.735, 1.281, 22.51], [9.537, 7.422, 18.151], [4.345, 7.497, 16.966], [4.92, 0.969, 12.31], [9.737, 5.163, 21.046], [7.991, 6.572, 20.557], [2.674, 4.344, 16.266], [3.046, 0.985, 14.936], [1.861, 7.464, 17.474], [7.988, 4.045, 20.752], [7.992, 9.294, 20.747], [2.749, 3.542, 14.53], [2.738, 6.532, 22.516], [5.838, 1.654, 14.928], [2.733, 1.278, 22.5], [0.987, 4.047, 20.758], [6.241, 6.53, 22.51], [4.747, 8.95, 18.428], [2.981, 10.012, 18.722], [4.483, 4.043, 20.747], [7.986, 2.574, 22.139], [9.735, 3.722, 22.572], [2.696, 0.246, 16.752], [2.395, 4.855, 18.974], [0.983, 6.574, 20.562], [8.121, 2.472, 13.921], [5.941, 5.971, 15.02], [0.825, 4.648, 17.057], [4.608, 3.034, 18.699], [1.221, 0.157, 13.96], [3.178, 5.374, 13.243], [9.58, 10.142, 18.952], [6.446, 7.548, 18.184]]}, "structure_after_r2SCAN": {"cell_angstrom": [10.5, 10.5, 28.0], "elements": "Si O O Si O O Si O O O O O O O O O O O Si Si O Si O O O O Si Si O O Si O O Si Si O Si O Si Si O O O O Si Si O O O O O O O Si Si O O O Si Si Si O O Si O O O Si O O O Si O O O O Hf O O O O Hf O O O O Hf O O O O O O Hf O Hf O O Hf O O O O Hf Hf Hf Hf Hf O Hf Hf Hf Hf O Hf Hf Hf O Hf O O O O Hf O Hf O O O O O O O O O O Hf O O Hf O Hf O O Ca O O Ca Ca Ca O O", "tags": "00100110100011011001000010011011101100100111100001101101110010010111010111121121111211222212122221221222112121112122112211122111221212221122211211111111", "positions_angstrom": [[9.808, 4.388, 6.224], [6.827, 3.411, 8.017], [0.232, 5.774, 9.982], [0.954, 9.727, 6.671], [6.502, 7.398, 5.675], [4.982, 6.848, 10.05], [3.026, 4.502, 9.393], [2.878, 5.903, 8.58], [8.445, 7.622, 10.019], [0.759, 0.532, 5.685], [5.803, 4.938, 6.227], [9.678, 7.114, 7.679], [5.418, 5.925, 12.512], [2.535, 1.931, 11.988], [9.866, 4.404, 7.838], [2.968, 8.312, 9.406], [4.381, 9.821, 16.783], [4.779, 7.23, 7.512], [6.358, 0.833, 6.659], [8.081, 10.45, 11.038], [8.28, 4.0, 5.829], [10.03, 7.358, 6.116], [0.396, 3.266, 5.731], [7.738, 0.859, 7.558], [9.754, 3.396, 10.384], [0.888, 8.255, 5.99], [6.811, 3.658, 6.421], [9.561, 8.115, 11.073], [2.396, 9.763, 11.504], [4.859, 0.7, 7.375], [0.024, 4.288, 9.306], [1.991, 7.04, 11.602], [6.2, 4.521, 10.359], [3.263, 0.778, 7.809], [5.822, 3.373, 9.279], [3.598, 4.855, 10.914], [3.914, 7.117, 8.855], [10.159, 9.804, 7.693], [5.963, 0.892, 11.194], [6.037, 6.415, 6.87], [4.265, 3.652, 8.836], [2.213, 8.535, 15.48], [7.474, 1.194, 11.943], [1.611, 3.738, 9.338], [5.132, 5.55, 10.991], [0.844, 1.93, 6.536], [7.196, 6.24, 8.029], [6.655, 10.052, 5.678], [10.175, 5.834, 5.549], [0.813, 1.109, 10.507], [5.86, 1.945, 9.987], [2.39, 1.992, 7.099], [0.412, 8.576, 10.296], [2.349, 0.786, 10.808], [7.415, 8.677, 6.072], [6.573, 9.978, 10.589], [1.003, 4.678, 12.307], [3.241, 0.846, 9.445], [9.21, 0.554, 8.205], [8.287, 7.394, 8.447], [2.369, 7.114, 16.207], [6.299, 2.237, 5.814], [8.869, 8.301, 5.428], [1.983, 8.416, 10.683], [10.222, 1.77, 7.736], [9.957, 6.967, 12.143], [5.878, 9.504, 18.915], [5.992, 4.829, 13.702], [7.6, 8.695, 7.714], [8.939, 0.372, 9.768], [2.43, 9.941, 7.339], [0.648, 6.026, 11.537], [9.286, 1.818, 18.078], [7.544, 9.241, 16.83], [7.464, 4.346, 13.522], [5.76, 8.392, 22.485], [5.533, 5.342, 17.033], [4.037, 3.977, 16.9], [2.262, 8.395, 22.487], [4.883, 3.633, 13.392], [0.339, -0.186, 16.115], [3.94, 1.838, 13.743], [2.237, 5.766, 15.3], [4.006, 5.989, 20.483], [8.024, 0.988, 15.788], [5.819, 4.202, 18.888], [4.005, 1.991, 22.059], [9.258, 5.953, 22.444], [0.508, 8.714, 20.674], [2.258, 3.14, 22.497], [9.348, 4.204, 18.951], [5.756, 0.698, 22.43], [7.244, 4.271, 16.784], [2.259, 9.829, 20.954], [0.501, 0.744, 20.474], [5.76, 9.83, 20.957], [4.004, 0.739, 20.474], [8.951, 9.38, 11.903], [9.26, 9.833, 20.96], [9.26, 8.397, 22.492], [10.112, 1.709, 13.187], [4.009, 8.712, 20.668], [7.509, 0.742, 20.478], [4.01, 7.245, 22.064], [0.5, 2.778, 18.571], [7.525, 3.18, 18.318], [0.506, 1.991, 22.064], [0.497, 2.652, 11.797], [5.753, 3.14, 22.487], [9.182, 0.046, 17.106], [7.614, 8.135, 18.539], [0.119, 5.804, 18.308], [7.511, 7.246, 22.064], [6.207, 1.685, 17.848], [5.757, 4.58, 20.963], [2.257, 4.581, 20.97], [6.176, 0.331, 16.435], [2.013, 1.899, 17.445], [0.509, 7.248, 22.069], [9.256, 0.701, 22.435], [9.003, 6.828, 18.1], [3.791, 6.976, 17.006], [4.756, 0.784, 12.173], [9.258, 4.583, 20.97], [7.512, 5.992, 20.482], [2.223, 3.882, 16.192], [2.687, 0.605, 14.772], [1.246, 7.024, 17.359], [7.509, 3.466, 20.677], [7.513, 8.714, 20.672], [2.474, 3.21, 14.415], [2.259, 5.952, 22.44], [5.479, 1.294, 14.879], [2.254, 0.698, 22.425], [0.508, 3.467, 20.682], [5.762, 5.95, 22.435], [4.285, 8.478, 18.343], [2.537, 9.541, 18.584], [4.004, 3.463, 20.672], [7.507, 1.994, 22.064], [9.256, 3.142, 22.496], [2.338, -0.183, 16.598], [1.899, 4.327, 18.886], [0.504, 5.994, 20.486], [7.969, 2.297, 13.997], [5.516, 5.606, 15.04], [0.349, 4.123, 16.964], [4.174, 2.466, 18.608], [0.778, -0.136, 13.867], [3.083, 5.147, 13.3], [9.131, 9.576, 18.868], [5.963, 7.03, 18.126]]}, "run_times": ["melt and quench of 2 cells with the learned potential PET-MAD, 64 runs (152 atoms): 1,801 to 5,402 s each on 4 vCPUs (AMD EPYC, Intel Xeon).", "r²SCAN relaxation, 128 runs (152 atoms): 85 to 883 s each on 16 vCPUs (AMD EPYC, Intel Xeon).", "HSE06 single point, 4 runs (152 atoms): 352 to 643 s each on 16 vCPUs (AMD EPYC, Intel Xeon)."]}